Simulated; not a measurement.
{"formula": "Ag5SeO6", "space_group": "C2/m", "property": "magnetic ground state among collinear orders", "method": {"name": "r²SCAN", "program": "dft", "known_error": "On oxides and halides that come out as metals without a U in our tests, it told rightly whether a magnet has a net moment or is an antiferromagnet in 25 of 44, and gave moments to 32 of 38 that have no magnetic order. Its competing phases and elements may have used any of our builds. Put on one zero, their energies agreed within 0.13 meV per atom in nine of ten, but about one magnetic run in fifty ended in another state."}, "caution": "Some of these results are doubtful; see the notes after them.", "values": {"magnetic_order": "none", "kind_of_order_is_decided_in_this_method": true, "net_moment_μB_per_formula_unit": 0.0}, "structure": {"cell": {"a": 5.942, "b": 10.026, "c": 5.819, "beta": 116}, "sites": [["Ag", "2a", 0, 0, 0], ["Ag", "4g", 0, 0.3382, 0], ["Ag", "4h", 0, 0.1756, 0.5], ["Se", "2d", 0, 0.5, 0.5], ["O", "4i", 0.2863, 0, 0.6441], ["O", "8j", 0.1909, 0.3704, 0.7271]], "relaxed_in": "r²SCAN", "starting_structure": "a calculated one from the Alexandria database"}, "ground_state": {"method": "r²SCAN", "program": "dft", "energy_above_hull_meV_per_atom": 81}, "notes_on_the_results": {"notes": ["No lower state came from starting with parallel or opposed spins.", "By the formula's charges, there are holes on its Ag or its anions, which r²SCAN may spread too far. So the real crystal may have moments or a gap, as most other salts with such holes do in our calculations."]}}